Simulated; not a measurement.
{"formula": "Cu2CdSiTe4", "space_group": "I-42m", "property": "Seebeck coefficient against doping and temperature", "of": {"carriers": "holes"}, "method": {"name": "Boltzmann equation at a constant relaxation time, on r²SCAN's bands with spin–orbit coupling and without rVV10", "program": "The DFT code and BoltzTraP2 26.3.1", "known_error": "In our tests on 18 doped crystals with gaps under 1 eV in r²SCAN, it missed 76 measured coefficients by 24 μV/K in the median, and nine in ten by under 100."}, "notes": ["BoltzTraP2 interpolated the bands from 175 k-points that symmetry leaves distinct, and misses further points near the edges by about 1 meV.", "The undoped values hang on the gap, and the coefficient above all on the assumption that electrons and holes have the same relaxation time. At 300 and 600 K they hold only for a perfect crystal, since a real one's defects can outnumber so few carriers. At 300 K the coefficient can be tens of μV/K off, since the sums count no state over 18 kT from the Fermi level.", "Each mass is that of one parabolic band with as many holes and the same conductivity or Seebeck coefficient. Those are of the holes alone, and count the undoped crystal's own among them.", "The values without an axis are for grains of all orientations side by side.", "While one sign of carrier conducts, the coefficient depends on how the relaxation time changes with energy, and not on its length. The second set of values has scattering in proportion to the density of states, which in doped crystals missed measurements by more, nearly always falling short, and sometimes had the wrong sign.", "Doping only moves the Fermi level in the static crystal's bands, which is crude at 10²¹ per cm³. Phonon drag and polarons are left out, and whether the crystal can be so doped or so heated isn't calculated.", "The remaining notes are on the crystal's structure and ground state.", "r²SCAN+rVV10 puts Cu's and Ag's filled d levels too high, so such a compound's gap is typically 0.6 to 1.1 eV too narrow, and can close.", "With spin–orbit coupling a gap in r²SCAN+rVV10 is usually too narrow, so it needn't be nearer the real one than the gap without."], "caution": "Some of these results are doubtful; see the notes after them.", "structure": {"cell": {"a": 6.117, "c": 11.784}, "sites": [["Cu", "4d", 0, 0.5, 0.25], ["Cd", "2a", 0, 0, 0], ["Si", "2b", 0, 0, 0.5], ["Te", "8i", 0.2299, 0.2299, 0.3651]], "relaxed_in": "r²SCAN+rVV10", "starting_structure": "a calculated one from the Materials Project"}, "values": {"net_doping_per_cm3": [1e+18, 1e+19, 1e+20, 1e+21], "seebeck_coefficient_microvolt_per_K": {"300 K": [440, 248, 94, 35], "600 K": [522, 346, 170, 71], "900 K": [38, 382, 230, 103]}, "seebeck_coefficient_with_scattering_by_density_of_states_microvolt_per_K": {"300 K": [372, 187, 49, 5], "600 K": [434, 275, 102, 10], "900 K": [-141, 274, 147, 21]}, "seebeck_coefficient_by_axis_microvolt_per_K": {"a": {"300 K": [440, 248, 94, 37], "600 K": [520, 348, 171, 75], "900 K": [3, 381, 234, 108]}, "c": {"300 K": [439, 247, 93, 31], "600 K": [525, 344, 167, 63], "900 K": [117, 384, 224, 93]}}, "conductivity_over_relaxation_time_1e18_per_ohm_m_s": {"300 K": [0.064, 0.63, 5.7, 40], "600 K": [0.058, 0.57, 5.3, 39], "900 K": [0.18, 0.53, 4.8, 36]}, "conductivity_over_relaxation_time_by_axis_1e18_per_ohm_m_s": {"a": {"300 K": [0.062, 0.61, 5.5, 40], "600 K": [0.056, 0.55, 5.1, 39], "900 K": [0.19, 0.51, 4.7, 37]}, "c": {"300 K": [0.07, 0.69, 6.2, 40], "600 K": [0.063, 0.61, 5.6, 38], "900 K": [0.17, 0.55, 5.0, 35]}}, "undoped_seebeck_coefficient_microvolt_per_K": {"300 K": -321, "600 K": -191, "900 K": -133}, "undoped_seebeck_coefficient_with_scattering_by_density_of_states_microvolt_per_K": {"300 K": -593, "600 K": -350, "900 K": -251}, "undoped_seebeck_coefficient_by_axis_microvolt_per_K": {"a": {"300 K": -390, "600 K": -233, "900 K": -166}, "c": {"300 K": -166, "600 K": -93, "900 K": -56}}, "undoped_conductivity_over_relaxation_time_1e18_per_ohm_m_s": {"300 K": 1.4e-05, "600 K": 0.014, "900 K": 0.19}, "undoped_conductivity_over_relaxation_time_by_axis_1e18_per_ohm_m_s": {"a": {"300 K": 1.5e-05, "600 K": 0.015, "900 K": 0.2}, "c": {"300 K": 1.3e-05, "600 K": 0.013, "900 K": 0.17}}, "undoped_carriers_of_each_sign_per_cm3": {"300 K": 79000000000000.0, "600 K": 8.7e+16, "900 K": 1.3e+18}, "fermi_level_below_the_valence_band_top_eV": {"300 K": [-0.06, 0.0, 0.11, 0.37], "600 K": [-0.19, -0.07, 0.08, 0.36], "900 K": [-0.3, -0.16, 0.03, 0.33]}, "conductivity_mass_in_electron_masses": {"300 K": [0.44, 0.44, 0.49, 0.71], "600 K": [0.49, 0.5, 0.53, 0.73], "900 K": [0.56, 0.56, 0.59, 0.77]}, "seebeck_mass_in_electron_masses": {"300 K": [0.66, 0.67, 0.72, 1.2], "600 K": [0.73, 0.74, 0.79, 1.2], "900 K": [0.84, 0.84, 0.89, 1.2]}, "highest_power_factor_over_relaxation_time_1e10_W_per_m_K2_s": {"300 K": 5.2, "600 K": 19, "900 K": 39}, "doping_at_that_power_factor_per_cm3": {"300 K": 5e+19, "600 K": 1e+21, "900 K": 1e+21}, "seebeck_coefficient_at_that_power_factor_microvolt_per_K": {"300 K": 127, "600 K": 71, "900 K": 103}, "with_a_coefficient_of_at_least_100_microvolt_per_K": {"highest_power_factor_over_relaxation_time_1e10_W_per_m_K2_s": {"600 K": 17}, "doping_at_that_power_factor_per_cm3": {"600 K": 4e+20}, "seebeck_coefficient_at_that_power_factor_microvolt_per_K": {"600 K": 101}}, "gap_of_these_bands_eV": 0.6}, "ground_state": {"method": "r²SCAN+rVV10", "program": "dft", "energy_above_hull_meV_per_atom": 6, "magnetic_order": "none"}, "notes_on_the_results": {"notes": ["The undoped crystal's own electrons and holes change the coefficient by 10 μV/K or more up to 10¹⁸ per cm³ at 600 K and up to 10¹⁹ at 900 K, and the second set's often at heavier doping and lower temperature too. Those values hang on the gap, and on giving electrons and holes the same relaxation time. r²SCAN usually makes a gap too narrow. HSE06 gives these bands a gap of 1.10 eV.", "The bands have a gap of 0.60 eV, against a gap of 0.77 eV without spin–orbit coupling.", "Within 0.3 eV of their top, the valence bands have maxima at Γ (one valley, shared by 2 bands).", "The highest power factor is sought among the dopings of 10¹⁷ to 10²¹ per cm³ that give the coefficient the carriers' own sign, and leave the Fermi level within 0.5 eV of the gap. At 600 and 900 K it is still rising at one of those limits. At 600 K its coefficient is under 100 μV/K in size, so the carriers' own conduction of heat would leave a poor thermoelectric."]}, "run_times": {"this_property": ["r²SCAN single point, 2 runs (8 atoms): 9 s (75 k-points) and 16 s (200 k-points) on 4 vCPUs (AMD EPYC).", "r²SCAN single point with band energies, 2 runs (8 atoms, 5×5×5 k-mesh): 20 s (bands at 7 k-points) and 34 s (bands at 70 k-points) on 4 vCPUs.", "r²SCAN+SOC single point with band energies, 4 runs (8 atoms, 5×5×5 k-mesh): from 44 s (bands at 27 k-points) to 2.0 min (bands at 73 k-points) on 16 vCPUs (AMD EPYC), summing to 5.2 min.", "BoltzTraP2, band interpolation and Boltzmann transport (8 atoms, 14 bands, 175 irreducible k-points): 12 s on 4 vCPUs (AMD EPYC).", "BoltzTraP2, band interpolation and search for valleys (8 atoms, 14 bands, 175 irreducible k-points): 9 s on 4 vCPUs (AMD EPYC).", "Together these used 91 vCPU-minutes."]}}